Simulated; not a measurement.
{"formula": "Y3Ag2Al7", "space_group": "R-3m", "property": "dilute substitutional solute", "of": {"solute": "Sn"}, "method": {"name": "r²SCAN supercell, relaxed in a fixed cell and corrected for its strain", "program": "dft", "known_error": "In pure non-magnetic metals, plain r²SCAN missed 22 measured heats of solution by 0.13 eV on average and up to 0.5, 32 changes of volume by 0.6 Å³ and up to 3.8, with transition metals' the worst, and 18 bindings with a vacancy by 0.07 eV and up to 0.2, and all three heats at saturation were 0.3 to 0.7 eV too high; no compound was checked."}, "notes": ["One atom of Sn took the place of one of Al or Y or Ag in a supercell of 48 atoms that repeats every 10.8 Å, and the atoms were relaxed in the fixed cell. Each of five unlike sites was calculated.", "An element's sites are numbered in the order in which the structure lists them."], "structure": {"cell": {"a": 5.536, "c": 26.249}, "sites": [["Y", "3a", 0, 0, 0], ["Y", "6c", 0, 0, 0.1423], ["Ag", "6c", 0, 0, 0.3356], ["Al", "3b", 0, 0, 0.5], ["Al", "18h", 0.1631, 0.8369, 0.2501]], "relaxed_in": "r²SCAN", "starting_structure": "a calculated one from the Materials Cloud three-dimensional crystals database, as copied in the data set Massive Atomic Diversity"}, "values": {"replaces": "Al", "site": ["Al", "18h", 0.1631, 0.8369, 0.2501], "heat_of_solution_from_its_element_eV": -0.01, "chemical_potential_of_the_replaced_atom_for_that_heat_from_its_element_eV": -0.44, "heat_of_solution_at_saturation_eV": 0.42, "change_of_volume_Å3_per_solute_atom": 7.3}, "ground_state": {"method": "r²SCAN", "program": "dft", "energy_above_hull_meV_per_atom": 0, "magnetic_order": "none"}, "notes_on_the_results": {"notes": ["Its heat of solution on Al2 is −0.01 eV, counted from grey Sn (space group Fd-3m). That is for the growth of the host that favours the solute most, with a chemical potential, counted from the element at 0 K, of −0.44 eV for Al, in equilibrium with solid YAl₂ from the Materials Project and solid Y₂Ag₄Al₃ from our own calculations. The heat would be 0.01 eV on Al1, 0.45 eV on Y2, 0.93 eV on Ag and 1.12 eV on Y1, in the growth that favours each. So those differences needn't be site preferences. The Sn prefers the site of Al2 to that of Ag by 1.10 eV where the host is grown poorest in Al, the site of Al2 to that of Y2 by 0.03 eV where it is poorest in Y, and the site of Al2 to that of Y2 by 0.59 eV where it is poorest in Ag. At saturation the heat on Al2 is 0.42 eV, with chemical potentials, counted from the elements at 0 K, of −0.01 eV for Sn and −0.01 eV for Al, in equilibrium with solid YAg₂Al₃ (structure by analogy) and solid YSn₂ from the Materials Project. That heat depends on how stable solid YAg₂Al₃ really is, for which only a predicted structure was used. The higher the heat at saturation, the less dissolves. r²SCAN puts grey tin about 0.1 eV too low beside the metal, which raises a heat that is counted from it.", "With the Sn on Al2, relaxing moves the nearest atoms: 2 Ag by 0.10 Å outwards; 5 Al by 0.08 Å outwards on average; 2 Y by 0.01 Å outwards. The Sn ends 0.02 Å off the site, and as nearest neighbours has 2 Ag at 2.79 to 2.83 Å, 5 Al at 2.79 to 2.91 Å and 3 Y at 3.18 to 3.24 Å. By the cell's stress and the host's bulk modulus, each atom of Sn would swell the crystal by 7.3 Å³, or 38% of a mean atom's volume. For the fixed cell's strain, 0.01 eV has been taken off its energy there. This state has no moments, and no run started with one on the solute.", "On Al1 the Sn would change the volume by +6.8 Å³, and has 6 Al at 2.83 Å and 6 Y at 3.27 Å. On Y2 it would change the volume by +0.0 Å³, and has 12 Al at 3.06 to 3.69 Å and 4 Y at 3.34 to 3.48 Å. On Ag it would change the volume by +8.6 Å³, and has 6 Al at 2.77 to 2.84 Å, 3 Y at 3.21 Å and 3 Ag at 3.26 Å. On Y1 it would change the volume by +3.5 Å³, and has 6 Ag at 3.17 Å, 12 Al at 3.58 Å and 2 Y at 3.61 Å.", "No site between the atoms was calculated. Each cell was relaxed again after the Sn had been pushed 0.3 Å off its place, so that no symmetry could hold it. That gained no more than 0.02 eV. A lower form may still have been missed. Zero-point motion and the entropy of vibrations are left out."]}, "run_times": {"this_property": ["Choice of a supercell: 3 s on 16 vCPUs (AMD EPYC).", "r²SCAN single point (12 atoms, 784 k-points): 12 s on 16 vCPUs (AMD EPYC).", "r²SCAN single point, 12 runs: from 7 s (12 atoms, 784 k-points) to 95 s (48 atoms, 196 k-points) on 16 vCPUs (AMD EPYC), summing to 6.7 min.", "r²SCAN relaxation in a fixed cell, 15 runs (48 atoms, 16 k-points): from 13 s to 37 s (both of those: 5 steps) on 16 vCPUs (AMD EPYC), summing to 5.6 min.", "Together these used 3.3 vCPU-hours.", "Its runs, timed or not, include those on the perfect crystal, but not any shared ones behind its elements' energies and its competing phases."]}}